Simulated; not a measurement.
{"film": "amorphous silicon oxycarbide with 9% C and no H", "guest": "Os", "charge": "0", "method": "Plane-wave PAW DFT in our DFT code, at Γ, in fixed periodic cells with one added atom of the guest. Many starts were proposed by a learned potential, and r²SCAN found every structure here, with a cutoff of 330 eV, coarse grids and a held total spin. Energies are single points at those structures, with a free spin and the program's search for lower electronic states, in r²SCAN, r²SCAN+rVV10 and PBEsol at 570 eV, and in HSE06 and DD-PBE0 at 510 eV. (The cutoffs are smooth, and the program's warnings quote their upper ends, 10% higher.) Another method may prefer another site, spin or path than r²SCAN's. DD-PBE0 is PBE0 with 1/ε∞ of exact exchange, here 0.39. A full shell with a wide gap was tested for a magnetic state only in r²SCAN. There is no spin–orbit coupling, and no thermal or zero-point term. A cell's highest filled and lowest empty Kohn–Sham levels are given where they lie at the guest, shifted for its images, which can put them outside the gap.", "cells": "The film is modelled by 5 periodic cells, with no surface, which were chosen from 12 for a low energy and a wide gap. Each was built from chosen groups, with no dangling bond, by Wooten, Winer and Weaire's bond switching on our own rough springs, at a chosen 2.3 g/cm³, so its chemistry is assumed, and a deposited film has more defects. The learned potential PET-MAD-S 1.6 then relaxed each, with or without a brief anneal, and kept whichever of 50 or more local disturbances lowered it, and r²SCAN+rVV10 relaxed it to zero stress. This record uses 3 of them.", "check_against_measurements": "This film and charge haven't been checked. In the method's main check, which it missed, singly charged ions' barriers in SiO₂ and As₂Se₃ were about a quarter too low. Six looser comparisons were from 56% too low to 31% too high, and four disputed or doubtful measurements were missed by factors of 2 to 9.", "known_errors": "Cells' barriers scatter by a median 21% of their mean. A missed chain leaves a barrier too high, and a missed site too low. Searched twice as hard from another seed, 11 barriers under 2.8 eV moved by a mean of 7% (37% at worst). Higher ones are usually too high: 11 moved by a mean of 12% (39% at worst), mostly downwards. The RPA, at r²SCAN's structures, differed from 113 full shells' barriers by a mean of 4%, and VASP's r²SCAN from 14 barriers by 1%. In cells four times as large, 9 barriers at charge +1 moved by a mean of 1.4%, and 3 other saddles weren't found again. Real films have rarer and deeper traps, and other defects, than a few small cells do.", "film_alone": {"atoms_in_a_cell": {"Si": 42, "C": 10, "O": 64}, "density_g_per_cm3": 2.38, "r²SCAN_permittivity_at_Γ_as_a_median_of_three_cells": {"static": 4.67, "optical": 2.57}, "gap_at_Γ_eV": {"r²SCAN": 5.34, "r²SCAN+rVV10": 5.29, "PBEsol": 4.69, "HSE06": 6.15, "DD-PBE0": 8.11}}, "definitions": "A cell's barrier is the highest top on the lowest chain of hops found that takes the guest from its lowest site to a site at least 10 Å away, and counts from the lowest site. The search, in r²SCAN, pulled the guest from the low sites in many directions, ran elastic bands between some of them, converged the saddles that mattered, and relaxed to both sides of each. The other methods were run only at the first site and r²SCAN's one or two highest tops, so they can miss their own highest. It's that atom's own barrier, with no field and no other defect. The charge is the whole cell's, and the barrier has no correction for its images. The film's strain energy is that of its atoms as they stand, with the guest taken away, over the untouched film. Its lasting change compares the last site with the first, each emptied and relaxed. Two of the film's atoms count as bonded up to 0.33 Å over their covalent radii's sum, unless both are Si, Ge, B or P and they share two or more N, O or C neighbours. A bond is listed as broken or made only if their distance also changes by over 0.5 Å, and a metal's contacts with metals, Si or Ge aren't listed.", "this_charge's_mean_energy_over_the_stablest_at_mid-gap_eV": {"r²SCAN": 0.0, "HSE06": 0.0}, "mean_barrier_eV": {"r²SCAN": 3.25, "r²SCAN+rVV10": 3.27, "PBEsol": 3.35, "HSE06": 3.23, "DD-PBE0": 3.32}, "methods_spread_percent_of_r²SCAN's": 4, "methods_agree_on_the_cells'_order": false, "rates": {"about": "log₁₀ of the rate a second of such a move, from each method's mean barrier, with an assumed prefactor of 10¹³ a second, no field, and the film and the charge unchanged. An error of 0.2 eV is 1.5 powers of ten at 400 °C.", "100 °C": {"r²SCAN": -30.9, "r²SCAN+rVV10": -31.2, "PBEsol": -32.2, "HSE06": -30.6, "DD-PBE0": -31.8, "r²SCAN's_slowest_and_fastest_cells": [-40.2, -24.3]}, "400 °C": {"r²SCAN": -11.3, "r²SCAN+rVV10": -11.5, "PBEsol": -12.1, "HSE06": -11.2, "DD-PBE0": -11.9, "r²SCAN's_slowest_and_fastest_cells": [-16.5, -7.7]}}, "by_cell": {"cell 1": {"search": "12 paths that a learned potential proposed, 456 pulls (169 of them drawing together atoms of the film that had lost a bond) and 21 bands met 192 sites and 53 converged saddles, in 16,129 force calls, of which the last 7,417 gained little or nothing.", "barrier_eV": {"r²SCAN": 3.94, "r²SCAN+rVV10": 3.93, "PBEsol": 3.84, "HSE06": 3.93, "DD-PBE0": 3.93}, "r²SCAN": {"lowest_site": {"film's_bonds_changed": {"broken": {"Si–C": 2}, "made": {"Si–Si": 1}}, "neighbours_Å": "C 2.09, Si 2.22, C 2.36, O 2.37, O 2.38, Si 2.39, Si 2.53", "guest's_Bader_charge_e": -0.5, "cell's_moment_μB": 0, "highest_filled_level": {"over_the_film's_valence_edge_eV": 1.77, "share_on_the_guest": 0.65}, "lowest_empty_level": {"over_the_film's_valence_edge_eV": 4.5, "share_on_the_guest": 0.48}, "film's_strain_energy_eV": 5.41, "atoms_within_3.6_Å_of_the_guest_xyz": "C -1.81 0.96 0.41; Si 2.12 0.62 -0.25; C 0.42 0.91 2.13; O -0.93 -0.97 -1.95; O 2.06 -1.05 -0.56; Si 0.41 1.78 -1.54; Si -1.33 0.45 2.10; O -1.34 -1.22 2.04; O 2.10 1.69 -1.50; Si -1.63 2.73 0.15; Si -3.25 0.18 -0.33; Si -0.18 -0.27 -3.26; O -0.19 1.32 -3.01; O 0.60 -2.96 1.30; O -3.05 -1.45 -0.55; O 3.16 1.06 0.89; Si 0.50 2.75 2.02; Si -2.30 -1.97 -1.88; Si -0.79 -2.73 2.16; O 1.37 -0.69 -3.23"}, "highest_top": {"distance_from_the_lowest_site_Å": 1.6, "film's_bonds_changed_since_then": {"made": {"Si–C": 1}}, "neighbours_Å": "C 2.09, Si 2.15, O 2.24, Si 2.32, O 2.33, O 2.54", "guest's_Bader_charge_e": -0.4, "cell's_moment_μB": 0.0, "guest's_Hirshfeld_moment_μB": 0.04, "highest_filled_level": {"over_the_film's_valence_edge_eV": 2.54, "share_on_the_guest": 0.63}, "lowest_empty_level": {"over_the_film's_valence_edge_eV": 4.01, "share_on_the_guest": 0.59}, "film's_strain_energy_eV": 4.33, "atoms_within_3.6_Å_of_the_guest_xyz": "C -0.22 1.69 1.21; Si 1.36 1.00 -1.34; O 1.96 -0.38 1.03; Si -1.88 1.07 0.84; O -0.19 -2.32 0.01; O -2.26 -0.60 1.00; Si -1.60 -2.09 0.96; C -2.06 1.59 -1.11; O 1.80 -0.37 -2.15; O 2.52 1.77 -0.44; Si 0.37 1.23 2.88; Si 2.76 1.13 1.04; O 0.82 2.07 -2.43; O 0.13 -0.32 3.38; Si -0.18 3.47 0.90"}, "hops": [{"top_eV": 3.94, "neighbours_at_the_top_Å": "C 2.09, Si 2.15, O 2.24, Si 2.32, O 2.33, O 2.54", "next_site_eV": 2.3, "neighbours_there_Å": "O 2.06, C 2.10, O 2.19, O 2.23, Si 2.24, Si 2.45", "guest_moves_Å": 2.4, "film's_largest_move_Å": 1.3}, {"top_eV": 3.71, "neighbours_at_the_top_Å": "C 1.82, O 2.07, Si 2.26, Si 2.28", "next_site_eV": 1.38, "neighbours_there_Å": "C 1.90, C 2.15, Si 2.31, Si 2.34, Si 2.38", "guest_moves_Å": 3.9, "film's_largest_move_Å": 1.7, "lesser_sites_passed": 6}, {"top_eV": 2.96, "top_is": "the highest point of a pull or a band, as no saddle converged", "neighbours_at_the_top_Å": "C 1.95, O 2.15, C 2.21, Si 2.30, Si 2.32, C 2.78", "next_site_eV": 1.38, "neighbours_there_Å": "C 1.71, Si 2.34, Si 2.35, C 2.35, Si 2.43, O 2.60", "guest_moves_Å": 1.4, "film's_largest_move_Å": 1.7, "lesser_sites_passed": 2}, {"top_eV": 3.14, "neighbours_at_the_top_Å": "C 1.74, Si 2.32, Si 2.33, Si 2.38", "next_site_eV": 1.87, "neighbours_there_Å": "C 1.84, Si 2.27, Si 2.38, O 2.55", "guest_moves_Å": 1.9, "film's_largest_move_Å": 1.1, "lesser_sites_passed": 2}, {"top_eV": 3.52, "neighbours_at_the_top_Å": "O 2.09, O 2.16, C 2.18, Si 2.24, Si 2.45", "next_site_eV": 2.18, "neighbours_there_Å": "O 2.04, O 2.18, O 2.19, Si 2.25, O 2.42", "guest_moves_Å": 2.3, "film's_largest_move_Å": 1.0, "lesser_sites_passed": 1}, {"top_eV": 3.65, "neighbours_at_the_top_Å": "O 1.75, Si 2.28, Si 2.41, O 2.54", "next_site_eV": 3.52, "neighbours_there_Å": "O 1.89, C 2.17, Si 2.18, Si 2.36", "guest_moves_Å": 4.0, "film's_largest_move_Å": 1.0, "lesser_sites_passed": 6}], "film's_bonds_changed_at_the_end": {"broken": {"Si–O": 1}, "made": {"Si–C": 2}}, "lasting_change_in_the_film_eV": 0.0}}, "cell 2": {"search": "11 paths that a learned potential proposed, 898 pulls (294 of them drawing together atoms of the film that had lost a bond) and 19 bands met 256 sites and 68 converged saddles, in 26,413 force calls, of which the last 7,540 gained little or nothing.", "barrier_eV": {"r²SCAN": 2.76, "r²SCAN+rVV10": 2.8, "PBEsol": 3.37, "HSE06": 2.88, "DD-PBE0": 3.02}, "r²SCAN": {"lowest_site": {"film's_bonds_changed": {"broken": {"Si–O": 1, "Si–C": 2}, "made": {"Si–O": 1}}, "neighbours_Å": "O 1.99, C 2.25, C 2.25, Si 2.27, O 2.28, Si 2.38", "guest's_Bader_charge_e": -0.35, "cell's_moment_μB": 0, "highest_filled_level": {"over_the_film's_valence_edge_eV": 2.05, "share_on_the_guest": 0.53}, "lowest_empty_level": {"over_the_film's_valence_edge_eV": 3.98, "share_on_the_guest": 0.37}, "film's_strain_energy_eV": 7.37, "atoms_within_3.6_Å_of_the_guest_xyz": "O 0.05 1.36 1.45; C -2.19 0.19 0.48; C 0.47 -1.81 -1.26; Si -1.08 -0.09 -2.00; O 2.18 -0.46 0.48; Si 1.07 1.45 -1.55; Si -1.47 1.77 1.14; Si 2.17 -1.26 -1.02; Si -0.19 -2.95 0.00; C -0.37 1.48 -2.71; O -1.75 -2.69 0.44; O 0.56 -2.87 1.44; Si -2.85 -1.54 0.81; C 2.52 0.22 -2.24; O -2.72 0.81 -2.11; C -1.76 3.07 -0.36"}, "highest_top": {"distance_from_the_lowest_site_Å": 8.1, "film's_bonds_changed_since_then": {"broken": {"Si–O": 2}, "made": {"Si–O": 1, "Si–C": 2}}, "neighbours_Å": "O 1.96, Si 2.23, O 2.30, O 2.66", "guest's_Bader_charge_e": 0.07, "cell's_moment_μB": 0.0, "guest's_Hirshfeld_moment_μB": 0.02, "highest_filled_level": {"over_the_film's_valence_edge_eV": 2.25, "share_on_the_guest": 0.7}, "lowest_empty_level": {"over_the_film's_valence_edge_eV": 4.12, "share_on_the_guest": 0.72}, "film's_strain_energy_eV": 6.2, "atoms_within_3.6_Å_of_the_guest_xyz": "O -1.50 -0.92 -0.85; Si -1.02 1.87 0.68; O -0.04 -1.04 2.05; O 0.28 1.79 -1.95; O 0.25 3.00 0.39; O -1.52 1.46 2.20; Si -0.97 0.13 2.97; Si -2.15 -1.03 -2.29; Si 0.36 3.30 -1.19"}, "hops": [{"top_eV": 2.59, "neighbours_at_the_top_Å": "O 1.96, O 2.05, O 2.19, Si 2.27, Si 2.39, C 2.71, Si 3.01", "next_site_eV": 1.33, "neighbours_there_Å": "O 1.82, O 2.05, O 2.14, Si 2.32, Si 2.42", "guest_moves_Å": 1.9, "film's_largest_move_Å": 0.7}, {"top_eV": 2.71, "top_is": "the highest point of a pull or a band, as no saddle converged", "neighbours_at_the_top_Å": "O 1.94, O 2.07, Si 2.28, Si 2.36, C 2.64", "next_site_eV": 0.35, "neighbours_there_Å": "C 2.11, O 2.13, O 2.19, Si 2.21, Si 2.32, C 2.35, Si 2.48", "guest_moves_Å": 3.1, "film's_largest_move_Å": 1.6, "lesser_sites_passed": 6}, {"top_eV": 2.01, "top_is": "the highest point of a pull or a band, as no saddle converged", "neighbours_at_the_top_Å": "C 2.12, O 2.14, Si 2.19, C 2.21, O 2.22, Si 2.65", "next_site_eV": 0.99, "neighbours_there_Å": "O 2.15, O 2.16, C 2.24, Si 2.27, O 2.28, Si 2.30", "guest_moves_Å": 1.8, "film's_largest_move_Å": 1.0, "lesser_sites_passed": 1}, {"top_eV": 1.99, "neighbours_at_the_top_Å": "O 2.13, Si 2.14, C 2.18, Si 2.47, O 2.49, O 2.62", "next_site_eV": 0.12, "neighbours_there_Å": "C 2.04, C 2.13, Si 2.14, C 2.38, Si 2.61", "guest_moves_Å": 1.8, "film's_largest_move_Å": 1.8, "lesser_sites_passed": 1}, {"top_eV": 2.28, "neighbours_at_the_top_Å": "O 1.82, Si 2.29, O 2.31, Si 2.51, O 2.61", "next_site_eV": 1.27, "neighbours_there_Å": "O 1.83, O 1.85, Si 2.41, Si 2.44", "guest_moves_Å": 5.4, "film's_largest_move_Å": 1.8, "lesser_sites_passed": 5}, {"top_eV": 2.76, "neighbours_at_the_top_Å": "O 1.96, Si 2.23, O 2.30, O 2.66", "next_site_eV": 1.92, "neighbours_there_Å": "O 1.90, O 2.04, Si 2.21, O 2.30", "guest_moves_Å": 2.8, "film's_largest_move_Å": 1.0, "lesser_sites_passed": 1}], "film's_bonds_changed_at_the_end": {"broken": {"Si–O": 2}, "made": {"Si–O": 1, "Si–C": 2}}, "lasting_change_in_the_film_eV": 0.0}}, "cell 3": {"search": "9 paths that a learned potential proposed, 978 pulls (344 of them drawing together atoms of the film that had lost a bond) and 22 bands met 307 sites and 85 converged saddles, in 31,795 force calls, of which the last 7,427 gained little or nothing.", "barrier_eV": {"r²SCAN": 3.04, "r²SCAN+rVV10": 3.08, "PBEsol": 2.84, "HSE06": 2.87, "DD-PBE0": 3.02}, "r²SCAN": {"lowest_site": {"film's_bonds_changed": {"broken": {"Si–O": 1, "Si–C": 3}, "made": {"Si–C": 1, "Si–O": 1}}, "neighbours_Å": "C 1.84, Si 2.23, Si 2.25, O 2.27, O 2.50, Si 2.56, O 2.57", "guest's_Bader_charge_e": -0.9, "cell's_moment_μB": 0, "highest_filled_level": {"over_the_film's_valence_edge_eV": 2.08, "share_on_the_guest": 0.56}, "lowest_empty_level": {"over_the_film's_valence_edge_eV": 3.38, "share_on_the_guest": 0.41}, "film's_strain_energy_eV": 5.09, "atoms_within_3.6_Å_of_the_guest_xyz": "C -1.59 -0.26 -0.88; Si 1.48 -0.26 -1.65; Si -0.22 2.12 -0.72; O -0.56 0.59 2.12; O -1.14 -1.84 1.24; Si -0.27 -1.02 2.33; O 1.28 -1.19 1.89; Si -2.46 -1.41 0.32; O -1.34 2.64 0.40; Si -1.45 1.98 1.88; O 1.26 2.81 -0.97; O 3.07 -0.04 -1.05; O 1.48 -1.79 -2.28; O -0.38 -3.22 -1.16; Si -2.29 -0.35 -2.55; O -0.93 2.58 -2.13; C 1.39 0.84 -3.18"}, "highest_top": {"distance_from_the_lowest_site_Å": 5.0, "film's_bonds_changed_since_then": {"broken": {"Si–O": 3}, "made": {"Si–C": 1, "Si–O": 1}}, "neighbours_Å": "O 1.95, O 2.14, O 2.31, Si 2.35, Si 2.49", "guest's_Bader_charge_e": 0.11, "cell's_moment_μB": 0, "lowest_empty_level": {"over_the_film's_valence_edge_eV": 2.85, "share_on_the_guest": 0.69}, "film's_strain_energy_eV": 7.54, "atoms_within_3.6_Å_of_the_guest_xyz": "O 0.57 1.68 0.80; O 1.49 -1.23 -0.92; O -0.72 -2.17 -0.33; Si 0.23 1.37 -1.89; Si -1.64 -0.46 -1.83; Si 0.30 -2.21 -1.59; O -0.35 -1.15 -2.73; Si 0.08 3.10 0.11; O 1.61 0.81 -2.62; C -1.68 1.29 -2.38; O -1.54 2.83 0.13; Si 2.42 -0.49 -2.14"}, "hops": [{"top_eV": 1.24, "neighbours_at_the_top_Å": "C 2.04, Si 2.20, Si 2.23, O 2.35, O 2.45, O 2.50, Si 2.54", "next_site_eV": 0.58, "neighbours_there_Å": "O 1.95, O 2.19, Si 2.19, Si 2.27, C 2.42", "guest_moves_Å": 1.2, "film's_largest_move_Å": 1.2, "lesser_sites_passed": 1}, {"top_eV": 3.04, "neighbours_at_the_top_Å": "O 1.95, O 2.14, O 2.31, Si 2.35, Si 2.49", "next_site_eV": 0.01, "neighbours_there_Å": "O 1.92, O 2.09, O 2.10, Si 2.29, Si 2.35", "guest_moves_Å": 4.7, "film's_largest_move_Å": 1.6, "lesser_sites_passed": 9}, {"top_eV": 2.32, "neighbours_at_the_top_Å": "O 1.81, Si 2.25", "next_site_eV": 0.53, "neighbours_there_Å": "O 1.95, C 2.19, Si 2.31, O 2.58", "guest_moves_Å": 2.8, "film's_largest_move_Å": 1.0, "lesser_sites_passed": 3}, {"top_eV": 2.8, "neighbours_at_the_top_Å": "O 1.98, C 2.03, Si 2.21, Si 2.33, Si 2.88", "next_site_eV": 0.51, "neighbours_there_Å": "O 1.91, C 2.15, Si 2.16, O 2.52, Si 3.03", "guest_moves_Å": 0.5, "film's_largest_move_Å": 2.3}, {"top_eV": 2.81, "neighbours_at_the_top_Å": "O 1.91, O 2.08, Si 2.22, O 2.22", "next_site_eV": 0.73, "neighbours_there_Å": "C 1.88, Si 2.22, Si 2.27, O 2.39, O 2.60", "guest_moves_Å": 4.6, "film's_largest_move_Å": 1.8, "lesser_sites_passed": 13}, {"top_eV": 1.84, "top_is": "a site with next to no barrier beside it", "neighbours_at_the_top_Å": "C 1.73, O 2.21, Si 2.33, Si 2.35, Si 2.37, Si 2.67", "next_site_eV": 1.84, "neighbours_there_Å": "C 1.73, O 2.21, Si 2.33, Si 2.35, Si 2.37, Si 2.67", "guest_moves_Å": 1.0, "film's_largest_move_Å": 0.6}], "film's_bonds_changed_at_the_end": {"broken": {"Si–C": 2}, "made": {"Si–C": 1}}, "lasting_change_in_the_film_eV": 0.11}}}, "doubts": ["Some of these results are doubtful; see the notes after them."], "notes_on_the_results": {"doubts": ["At the highest top in cell 2, the state in DD-PBE0 has a moment of about 2 μB, but the structure was found with 0.", "In cell 2 the single points put the barrier far from the search's own, so an electronic state probably differs.", "In the single step over the highest top in cell 3, one of the film's atoms moves 1.0 Å, and the guest only 0.1 Å. That may be what frees the guest, or a lower chain may avoid it."]}, "run_times": ["further relaxations at one charge, in r²SCAN at the searches' cutoff, in our DFT code, 3 runs (117 atoms): 101 to 112 s each on one H100.", "a stretch of the search for hops, in r²SCAN at the searches' cutoff, in our DFT code, 7 runs (117 atoms): 429 to 2,658 s each on one H100.", "searches for saddles and their ends with a learned potential, and not DFT, 6 runs (117 atoms): 466 to 546 s each on one shared H100.", "saddles from proposed paths, in r²SCAN at the searches' cutoff, in our DFT code, 3 runs (117 atoms): 236 to 412 s each on one H100.", "bands that could complete a lower chain, in r²SCAN at the searches' cutoff, in our DFT code, 3 runs (117 atoms): 35 to 82 s each on one H100.", "single points in r²SCAN, with the search for lower states, in our DFT code, 10 runs (116 to 117 atoms): 125 to 1,904 s each on 8 vCPUs (AMD EPYC 9755).", "single points in r²SCAN, then r²SCAN+rVV10, then PBEsol, with the search for lower states, in our DFT code, 7 runs (117 atoms): 218 to 1,204 s each on 8 vCPUs (AMD EPYC 9755).", "single points in HSE06, then DD-PBE0, with the search for lower states, in our DFT code, 7 runs (117 atoms): 30 to 107 s each on one H100.", "relaxations of the film with the guest taken out, in r²SCAN at the searches' cutoff, in our DFT code, 3 runs (116 atoms): 260 to 369 s each on 4 vCPUs (AMD EPYC 9755)."]}